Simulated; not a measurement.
{"material": "amorphous Zn₀.₆Y₀.₄O₁.₂ on monolayer WS₂", "family": "amorphous insulators on monolayer channels", "design": {"channel": "WS2", "host": "Zn", "guest": "Y", "share": 0.4, "nitrogen": 0}, "what": "one cell of amorphous Zn₀.₆Y₀.₄O₁.₂", "formula": "Y22Zn33O66", "method": "Quenched from the melt with the learned potential PET-MAD, which also gave the vibrations, and relaxed with its cell in r²SCAN (our DFT code). The gap with vibrations is from one snapshot, so its difference from the gap at rest is noisy. A gap is at Γ. It passes over one filled level for every 20 anions, and up to as many empty ones that are spread over fewer than ten atoms. The optical permittivity is from r²SCAN in VASP.", "check_against_measurements": {"summary": "This method failed its check, against 20 barriers for holes by photoemission on MoS₂ and WS₂ of one or more layers. A change of insulator was 1.31 eV off (root mean square), where 0.5 was allowed and predicting no change gives 1.28. The values were 1.0 eV off, and the worst, one each of TiO₂ and ZnO, 2.5 eV. Three changes of channel on silica were 0.95 eV off, against 0.57. Six conduction edges by internal photoemission were from 0.4 eV too low to 1.4 eV too high. These figures are from before hydrogen was tethered to the anions in the melt. The channel's gap, which the barrier for electrons subtracts, is unchecked, as are the density, the permittivity and the bonds.", "properties": {}}, "caveats": ["By our own rule, a cell is partly crystallised if its cations' strongest Bragg peak is over half a perfect crystal's. Glassy ones have 0.15 to 0.4 of it, and some lie between.", "The hybrid's gaps of these glasses can miss those of real films by about 2 eV either way. Silica's is 9.9 eV against a measured 8.9 (Afanas'ev and Stesmans, 2000)."], "quench_ps": 14.7, "partly_crystallised": false, "density_g_cm3": 5.339, "optical_permittivity_zz": 3.944, "gap_ev": {"r2scan": 2.414, "hse06": 3.512, "dielectric_dependent_pbe0": 4.274, "dielectric_dependent_pbe0_with_vibrations": 4.094}, "cations": {"Y": {"anions_around": 6.364, "median_bond_angstrom": 2.294}, "Zn": {"anions_around": 4.061, "median_bond_angstrom": 1.995}}, "largest_force_left_ev_angstrom": 0.028, "structure_from_learned_potential": {"lattice_angstrom": [[11.755, 0.0, 0.0], [0.0, 11.755, 0.0], [0.0, 0.0, 11.755]], "sites_fractional": [["O", 0.8709, 0.5279, 0.6041], ["Zn", 0.8879, 0.9682, 0.5294], ["O", 0.1047, 0.2144, 0.3427], ["O", 0.4768, 0.2016, 0.1804], ["Y", 0.8724, 0.7158, 0.3491], ["O", 0.2352, 0.8195, 0.3668], ["Y", 0.7351, 0.5348, 0.7369], ["O", 0.8543, 0.7371, 0.9743], ["Y", 0.3806, 0.0444, 0.1161], ["O", 0.3693, 0.6716, 0.5446], ["O", 0.2987, 0.0139, 0.5188], ["O", 0.0997, 0.7611, 0.0037], ["Zn", 0.193, 0.9908, 0.6443], ["O", 0.7515, 0.7211, 0.7205], ["Y", 0.6096, 0.8758, 0.2701], ["O", 0.0072, 0.7105, 0.2223], ["Y", 0.0096, 0.4389, 0.7743], ["Y", 0.6198, 0.5805, 0.2225], ["Y", 0.2089, 0.6651, 0.647], ["Y", 0.2789, 0.1848, 0.4263], ["Zn", 0.4607, 0.804, 0.5055], ["Zn", 0.0744, 0.2041, 0.7671], ["Zn", 0.8471, 0.013, 0.2771], ["Zn", 0.1599, 0.0573, 0.9677], ["O", 0.73, 0.0086, 0.5977], ["Y", 0.6778, 0.13, 0.453], ["Zn", 0.1191, 0.6314, 0.1148], ["O", 0.8667, 0.0981, 0.4201], ["Y", 0.5043, 0.3408, 0.3017], ["O", 0.5625, 0.0131, 0.0514], ["O", 0.7536, 0.5022, 0.0928], ["Zn", 0.6927, 0.8412, 0.6023], ["O", 0.5393, 0.7138, 0.3597], ["O", 0.1755, 0.2245, 0.5757], ["Zn", 0.5698, 0.8555, 0.0023], ["O", 0.0371, 0.6744, 0.4892], ["Zn", 0.0151, 0.5037, 0.5114], ["Y", 0.9233, 0.7238, 0.6419], ["O", 0.3164, 0.6202, 0.7961], ["O", 0.9082, 0.8935, 0.7354], ["O", 0.0874, 0.1625, 0.0832], ["O", 0.9552, 0.3805, 0.4206], ["Zn", 0.9988, 0.6642, 0.9175], ["Zn", 0.5059, 0.5885, 0.4835], ["O", 0.6709, 0.9358, 0.8572], ["O", 0.7817, 0.1485, 0.8425], ["O", 0.0631, 0.5153, 0.0025], ["O", 0.5715, 0.5455, 0.6392], ["O", 0.1775, 0.8381, 0.7331], ["O", 0.7653, 0.5721, 0.3354], ["O", 0.4932, 0.2011, 0.4824], ["Y", 0.3574, 0.1905, 0.8148], ["Zn", 0.3535, 0.9473, 0.3632], ["O", 0.0534, 0.0009, 0.5375], ["O", 0.7969, 0.8432, 0.2503], ["O", 0.0373, 0.6332, 0.7626], ["O", 0.7232, 0.279, 0.561], ["Zn", 0.7895, 0.8207, 0.8495], ["O", 0.0053, 0.987, 0.947], ["Zn", 0.4576, 0.0519, 0.5627], ["Zn", 0.114, 0.0914, 0.225], ["Zn", 0.5208, 0.9279, 0.7767], ["Zn", 0.403, 0.5297, 0.0841], ["O", 0.1436, 0.4895, 0.6118], ["Zn", 0.0061, 0.3208, 0.2749], ["Zn", 0.7727, 0.3453, 0.1785], ["Y", 0.148, 0.325, 0.0057], ["O", 0.0283, 0.9564, 0.2659], ["O", 0.1842, 0.354, 0.8122], ["O", 0.9537, 0.2765, 0.6737], ["O", 0.8527, 0.0264, 0.1168], ["O", 0.936, 0.3381, 0.1364], ["O", 0.2965, 0.1874, 0.9927], ["O", 0.4281, 0.8871, 0.2169], ["Zn", 0.9064, 0.4695, 0.0294], ["O", 0.5404, 0.816, 0.651], ["Y", 0.769, 0.4234, 0.4461], ["Zn", 0.4297, 0.2896, 0.0455], ["Y", 0.0014, 0.2028, 0.5043], ["Zn", 0.7161, 0.6461, 0.0006], ["O", 0.5137, 0.9459, 0.4411], ["O", 0.4612, 0.0676, 0.7242], ["O", 0.5212, 0.2365, 0.9142], ["Y", 0.9033, 0.1571, 0.0046], ["Zn", 0.3123, 0.4616, 0.8368], ["O", 0.4309, 0.5354, 0.2611], ["Y", 0.2756, 0.7816, 0.9311], ["O", 0.5387, 0.4276, 0.1074], ["O", 0.6141, 0.734, 0.1112], ["Y", 0.4976, 0.6667, 0.7618], ["O", 0.1978, 0.5893, 0.2611], ["O", 0.5747, 0.4475, 0.4408], ["O", 0.3362, 0.354, 0.3909], ["Y", 0.5451, 0.3529, 0.6113], ["Zn", 0.7897, 0.262, 0.7188], ["O", 0.1827, 0.0864, 0.7864], ["Y", 0.3599, 0.717, 0.2533], ["O", 0.3855, 0.3527, 0.7112], ["O", 0.6982, 0.3033, 0.3147], ["Zn", 0.6317, 0.1067, 0.9209], ["O", 0.0021, 0.2823, 0.8993], ["O", 0.4628, 0.8105, 0.8837], ["Zn", 0.118, 0.7042, 0.3486], ["O", 0.7252, 0.2406, 0.0559], ["Zn", 0.2796, 0.477, 0.3249], ["Zn", 0.0538, 0.9103, 0.8156], ["Zn", 0.7892, 0.0166, 0.7509], ["O", 0.2761, 0.0681, 0.2757], ["Y", 0.6488, 0.3843, 0.9509], ["O", 0.3231, 0.4183, 0.9964], ["Zn", 0.1168, 0.9338, 0.4016], ["Y", 0.954, 0.867, 0.1032], ["O", 0.8264, 0.814, 0.5038], ["O", 0.6153, 0.5773, 0.8861], ["O", 0.662, 0.3621, 0.7614], ["Zn", 0.2368, 0.3597, 0.6366], ["O", 0.2761, 0.9483, 0.9992], ["O", 0.8482, 0.4696, 0.871], ["O", 0.3296, 0.6747, 0.0747], ["O", 0.6701, 0.0507, 0.2865], ["Zn", 0.6371, 0.135, 0.1523]]}, "structure_after_r2scan": {"lattice_angstrom": [[11.8, 0.057, -0.062], [0.057, 11.811, 0.074], [-0.062, 0.074, 11.538]], "sites_fractional": [["O", 0.8757, 0.5221, 0.6032], ["Zn", 0.8886, 0.967, 0.5288], ["O", 0.1111, 0.2179, 0.3374], ["O", 0.4693, 0.2001, 0.1898], ["Y", 0.8738, 0.7168, 0.3388], ["O", 0.2323, 0.8264, 0.3732], ["Y", 0.74, 0.5328, 0.7408], ["O", 0.8508, 0.7367, 0.9814], ["Y", 0.3773, 0.0405, 0.1144], ["O", 0.364, 0.6682, 0.5197], ["O", 0.3011, 0.0193, 0.5234], ["O", 0.0867, 0.7693, 0.9701], ["Zn", 0.1931, 0.9894, 0.6505], ["O", 0.7447, 0.7165, 0.7128], ["Y", 0.6095, 0.8721, 0.2723], ["O", 0.0129, 0.7172, 0.2097], ["Y", 0.0172, 0.4427, 0.7528], ["Y", 0.6153, 0.5761, 0.2292], ["Y", 0.2108, 0.6696, 0.6424], ["Y", 0.2817, 0.1847, 0.4258], ["Zn", 0.4575, 0.8019, 0.5072], ["Zn", 0.0784, 0.2094, 0.7631], ["Zn", 0.8461, 0.0132, 0.2741], ["Zn", 0.1557, 0.057, 0.9601], ["O", 0.7335, 0.0061, 0.5997], ["Y", 0.6825, 0.1316, 0.4535], ["Zn", 0.1297, 0.6307, 0.1181], ["O", 0.8691, 0.0999, 0.4177], ["Y", 0.5027, 0.3382, 0.3121], ["O", 0.5579, 0.0165, 0.0464], ["O", 0.7511, 0.4925, 0.0903], ["Zn", 0.6898, 0.8431, 0.599], ["O", 0.5441, 0.7107, 0.3622], ["O", 0.1784, 0.2265, 0.5748], ["Zn", 0.578, 0.8573, 0.0021], ["O", 0.0283, 0.6789, 0.4803], ["Zn", 0.0207, 0.5097, 0.4937], ["Y", 0.9192, 0.7177, 0.6358], ["O", 0.3233, 0.6209, 0.7909], ["O", 0.9086, 0.8797, 0.7379], ["O", 0.0865, 0.1662, 0.0769], ["O", 0.959, 0.3819, 0.4136], ["Zn", 0.9918, 0.6472, 0.9138], ["Zn", 0.5107, 0.5886, 0.4874], ["O", 0.6712, 0.9242, 0.86], ["O", 0.7782, 0.1415, 0.8405], ["O", 0.0695, 0.5111, 0.0217], ["O", 0.5699, 0.5426, 0.6448], ["O", 0.1876, 0.8391, 0.7346], ["O", 0.7693, 0.572, 0.3331], ["O", 0.4996, 0.2012, 0.4816], ["Y", 0.3536, 0.1933, 0.8108], ["Zn", 0.3526, 0.9488, 0.3656], ["O", 0.0532, 0.0036, 0.5405], ["O", 0.7957, 0.8446, 0.2409], ["O", 0.0496, 0.6359, 0.749], ["O", 0.7239, 0.28, 0.5637], ["Zn", 0.7871, 0.8069, 0.8469], ["O", 0.0003, 0.9946, 0.9389], ["Zn", 0.4617, 0.0513, 0.5648], ["Zn", 0.113, 0.0909, 0.2199], ["Zn", 0.5191, 0.9276, 0.7804], ["Zn", 0.3833, 0.5243, 0.1013], ["O", 0.1513, 0.4932, 0.5952], ["Zn", 0.01, 0.3229, 0.2676], ["Zn", 0.7691, 0.3374, 0.1785], ["Y", 0.1473, 0.3283, 0.9997], ["O", 0.0258, 0.9586, 0.2633], ["O", 0.1854, 0.3565, 0.8068], ["O", 0.9545, 0.2751, 0.6661], ["O", 0.8496, 0.0298, 0.1114], ["O", 0.9277, 0.3294, 0.1322], ["O", 0.2963, 0.1852, 0.9918], ["O", 0.4265, 0.8819, 0.2194], ["Zn", 0.9088, 0.4649, 0.0301], ["O", 0.5374, 0.8151, 0.6528], ["Y", 0.7754, 0.4221, 0.4462], ["Zn", 0.4208, 0.2865, 0.0509], ["Y", 0.0067, 0.2008, 0.5002], ["Zn", 0.7194, 0.6443, 0.0099], ["O", 0.5121, 0.943, 0.4437], ["O", 0.4669, 0.0711, 0.729], ["O", 0.5144, 0.2424, 0.9148], ["Y", 0.9032, 0.16, 0.9995], ["Zn", 0.314, 0.4609, 0.8288], ["O", 0.4239, 0.534, 0.2725], ["Y", 0.273, 0.7819, 0.9287], ["O", 0.531, 0.4272, 0.1209], ["O", 0.6112, 0.7302, 0.1146], ["Y", 0.5048, 0.6678, 0.7705], ["O", 0.1944, 0.5879, 0.2862], ["O", 0.5832, 0.4506, 0.4402], ["O", 0.3417, 0.3614, 0.4317], ["Y", 0.5505, 0.353, 0.6151], ["Zn", 0.7955, 0.2572, 0.7196], ["O", 0.187, 0.0925, 0.7862], ["Y", 0.3563, 0.716, 0.2694], ["O", 0.3888, 0.3548, 0.7087], ["O", 0.6955, 0.2996, 0.3176], ["Zn", 0.6301, 0.1152, 0.9209], ["O", 0.9965, 0.2945, 0.8918], ["O", 0.4602, 0.8106, 0.8897], ["Zn", 0.1153, 0.7174, 0.3437], ["O", 0.7159, 0.2377, 0.053], ["Zn", 0.2824, 0.488, 0.3658], ["Zn", 0.0513, 0.8831, 0.8292], ["Zn", 0.7945, 0.0057, 0.7586], ["O", 0.2742, 0.067, 0.2745], ["Y", 0.6306, 0.3859, 0.9602], ["O", 0.3231, 0.4189, 0.9951], ["Zn", 0.1135, 0.9388, 0.4024], ["Y", 0.9502, 0.8709, 0.0927], ["O", 0.8239, 0.8158, 0.4958], ["O", 0.6207, 0.5744, 0.8909], ["O", 0.6755, 0.3634, 0.7721], ["Zn", 0.2534, 0.3666, 0.608], ["O", 0.2668, 0.9441, 0.004], ["O", 0.8816, 0.5145, 0.8671], ["O", 0.3003, 0.6704, 0.0877], ["O", 0.668, 0.0463, 0.2885], ["Zn", 0.6299, 0.1333, 0.1542]]}, "run_times": ["r²SCAN and HSE06 on the channel in our DFT code, 2 runs (3 to 12 atoms): 22 to 28 s each on 16 vCPUs (AMD EPYC, Intel Xeon).", "melt, quench and vibrations of the glass with PET-MAD, 6 runs (121 atoms): 2,053 to 3,051 s each on 4 vCPUs (AMD EPYC).", "r²SCAN relaxation of the glass in our DFT code, 6 runs (121 atoms): 161 to 612 s each on 16 vCPUs (AMD EPYC).", "levels of the glass in our DFT code, once with HSE06 and twice with dielectric-dependent PBE0, 6 runs (121 atoms): 383 to 697 s each on 16 vCPUs (AMD EPYC, Intel Xeon).", "melt and quench of the film with PET-MAD, 16 runs (144 atoms): 1,755 to 3,097 s each on 4 vCPUs (AMD EPYC, Intel Xeon).", "relaxation of the sheet on the film with PET-MAD and D3, 16 runs (180 atoms): 437 to 647 s each on 4 vCPUs (AMD EPYC, Intel Xeon).", "r²SCAN+rVV10 relaxation of the stack in our DFT code, 16 runs (180 atoms): 72 to 144 s each on 16 vCPUs (AMD EPYC, Intel Xeon)."]}